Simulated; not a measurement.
{"formula": "Sr2YbNbO6", "space_group": "P2_1/c", "property": "relaxed structure and ground state", "method": {"name": "PBE0", "program": "dft", "in_general": "The crystal is relaxed with density functional theory in a plane-wave PAW code, using PBE0, a hybrid functional with a quarter of exact exchange, with spin. DFT starts from a learned potential's guess (PET-MAD or PET-OMat) where that lies near the starting structure, and from the starting structure too where the guess goes far. A few collinear magnetic orders are tried wherever a moment survives, and the relaxation keeps the starting symmetry unless such an order lowers it. All this is at 0 K, for perfectly ordered crystals, without zero-point energy, spin–orbit coupling, a Hubbard U or long-range dispersion forces. Here r²SCAN relaxes each crystal first and searches its magnetic orders. PBE0 then relaxes it again on a coarser k-mesh, and its energy is corrected to the usual mesh by the change that r²SCAN shows between the two. In HSE06, where we tested it, that leaves an error of about 2 meV per atom in an insulator, and up to 20 in a metal. Where both functionals give a crystal no moments and a gap of over 0.15 eV, and r²SCAN shows that the coarser mesh displaces its structure, that is corrected in the same way."}, "notes": ["Yb's 4f electrons are in the valence. Functionals often place such levels poorly, and we haven't tested PBE0 on them."], "values": {"volume_Å3_per_atom": 13.78, "density_g_per_cm3": 6.47, "formation_energy_eV_per_atom": -3.16, "band_gap_eV": 5.7, "least_direct_gap_eV": 5.7, "magnetic_order": "antiferromagnetic", "net_spin_moment_μB_per_formula_unit": 0.0, "largest_atomic_spin_moment_μB": 0.98}, "structure": {"cell": {"a": 5.774, "b": 5.833, "c": 10.001, "beta": 125.06}, "sites": [["Sr", "4e", 0.2573, 0.0338, 0.7497], ["Yb", "2a", 0, 0, 0], ["Nb", "2d", 0.5, 0, 0.5], ["O", "4e", 0.1875, 0.0224, 0.2641], ["O", "4e", 0.2664, 0.7009, 0.0385], ["O", "4e", 0.3444, 0.2268, 0.0428]], "relaxed_in": "PBE0", "starting_structure": "a measured one from the Crystallography Open Database", "before_relaxation": {"space_group": "P2_1/c", "cell": {"a": 5.791, "b": 5.822, "c": 10.031, "beta": 125.13}, "sites": [["Sr", "4e", 0.2549, 0.0271, 0.7489], ["Yb", "2a", 0, 0, 0], ["Nb", "2d", 0.5, 0, 0.5], ["O", "4e", 0.192, 0.015, 0.262], ["O", "4e", 0.265, 0.699, 0.035], ["O", "4e", 0.338, 0.227, 0.037]]}}, "measured": ["Measured at 295 K: a = 5.791 Å, b = 5.822 Å, c = 10.031 Å and β = 125.13° (Yang et al., Acta Crystallographica B, 1999; COD 2003132). The relaxed volume is 0.3% smaller. In the measured cell, the relaxed fractional coordinates put every atom within 0.06 Å of its measured place."], "notes_on_the_results": {"notes": ["Relaxed Sr₂YbNbO₆: space group P2_1/c, 20 atoms in the primitive cell, 13.78 Å³ per atom, 6.47 g/cm³", "Neighbours: Sr has 10 O (8 at 2.51 to 2.90 and 2 at 3.28 to 3.30 Å) [2 more O at 3.46 to 3.49 Å]. Yb has 6 O (4 at 2.21 and 2 at 2.22 Å) [YbO₆ octahedron]. Nb has 6 O (2 at 1.98 and 4 at 1.99 Å) [NbO₆ octahedron]. O1 has 1 Nb at 1.99 Å, 1 Yb at 2.21 Å and 4 Sr (2 at 2.51 to 2.64 and 2 at 3.28 to 3.30 Å). O2 has 1 Nb at 1.98 Å, 1 Yb at 2.21 Å and 3 Sr (1 at 2.54, 1 at 2.78 and 1 at 2.90 Å). O3 has 1 Nb at 1.99 Å, 1 Yb at 2.22 Å and 3 Sr (1 at 2.53, 1 at 2.77 and 1 at 2.90 Å). The shortest Sr–Yb distance is 3.40 Å and Sr–Nb 3.40 Å.", "Formation energy: −3.160 eV per atom, from fcc Sr (space group Fm-3m), fcc Yb (space group Fm-3m), bcc Nb (space group Im-3m) and O₂ molecules.", "Magnetism: antiferromagnetic, with no net moment. Spins are opposed in 3/5 of the Yb–Yb pairs at 5.79 Å and in none at 5.83 Å. The spins form alternating (1 0 −2) layers, 4.7 Å apart. The moments within atomic spheres, whose radii are about 0.4 of each atom's shortest bond and so grow with it, are Yb ±0.98 μB. r²SCAN searched the magnetic orders from nine collinear starts, and its best with opposed spins was then relaxed in PBE0, as were parallel spins. In PBE0 it lies 0.1 meV per Yb below them, which is too little to rank them. In r²SCAN itself, the best order with opposed spins lies 7.1 meV per Yb below parallel spins.", "r²SCAN had relaxed the crystal to 13.83 Å³ per atom.", "Band gap (PBE0): 5.70 eV, direct. That is in the zone of the magnetic cell, which is twice as large as the crystal's primitive cell and folds its bands. On this structure r²SCAN's gap is 1.03 eV, and its least direct gap is 1.05 eV."]}, "run_times": {"this_calculation": ["r²SCAN single point, 3 runs (20 atoms): from 37 s (48 k-points, light settings) to 4.5 min (36 k-points, spin-polarised) on 4 vCPUs (Intel Xeon), summing to 6.6 min.", "r²SCAN single point, 16 runs (spin-polarised): from 15 s (20 atoms, 48 k-points, light settings) to 3.8 min (40 atoms, 80 k-points) on 16 vCPUs, summing to 27 min.", "r²SCAN relaxation, 2 runs (spin-polarised): 4.6 min (20 atoms, 72 k-points, 7 steps) and 5.1 min (40 atoms, 16 k-points, 6 steps) on 16 vCPUs.", "PBE0 single point (40 atoms, 12 k-points, spin-polarised): 30 min on 32 vCPUs (AMD EPYC).", "PBE0 single point (20 atoms, 24 k-points, spin-polarised): 7.9 min on 16 vCPUs (AMD EPYC).", "PBE0 relaxation (40 atoms, 12 k-points, spin-polarised, 5 steps): 41 min on 32 vCPUs (AMD EPYC).", "PBE0 relaxation (20 atoms, 24 k-points, spin-polarised, 5 steps): 47 min on 16 vCPUs (Intel Xeon).", "r²SCAN single point with band energies, 2 runs (40 atoms, 80 k-points, spin-polarised): 3.0 min (bands at 43 k-points) and 3.4 min (bands at 56 k-points) on 16 vCPUs (AMD EPYC).", "PBE0 single point with band energies (40 atoms, 12 k-points, bands at 2 k-points, spin-polarised): 17 min on 32 vCPUs (Intel Xeon).", "Together these used 73 vCPU-hours."]}}